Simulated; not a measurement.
{"formula": "Sc8Pd2Pt", "space_group": "C2/m", "property": "orbital make-up of the electronic states", "method": {"name": "r²SCAN, with Löwdin's projections of the states", "program": "our DFT code", "known_error": "In our tests on 61 crystals, our DFT code and VASP agreed within 0.05 eV on a centre and 1 point on a share nine times in ten, but another choice of orbitals often changes a share by 10 to 60% of itself, and typically moves a centre by 0.1 eV, or by 0.3 for an early metal's d and 0.7 for a metal's p."}, "notes": ["Our DFT code projects the states on free atoms' orbitals, made orthogonal by Löwdin's method, and our own script averages over energy, so counts and shares are approximate.", "A shell's centre is the mean energy of the middle 80% of its filled states, over all its element's atoms, and its marks are the means around their 10% and 90% points. Its count includes its share of the bonds, so a formally empty shell has one too.", "Energies are from the Fermi level, and states are counted down to −12 eV, or −17 for Sc 3d. A shell may have gaps between its marks, so its centre is a mean and needn't be a level. Weight in a distant band can pull a mark far out, and the centre too.", "Densities of states are of both spins, and are converged to about 5%, except beside narrow peaks and in dips. Those at the Fermi level are averaged over about 0.1 eV, so beside a steep edge they take in its tail.", "The rest of the states lies in shells that aren't named, such as most elements' outer s, or in no orbital, as between the atoms. Most metals' empty p shells aren't projected on, so their neighbours' counts and shares take in part of that weight.", "The d shell of Sc is wide enough to take in part of the neighbours' states, so its weight in the filled states and at the Fermi level can be too high.", "These states are calculated without spin–orbit coupling, which would split Pt 5d."], "caution": "The crystal's structure or ground state is in some doubt; see the notes after the results.", "values": {"filled_shells": {"Sc 3d": {"electrons_per_atom": 1.8, "centre_eV": -1.45, "lower_mark_eV": -3.9, "upper_mark_eV": -0.2}, "Pd 4d": {"electrons_per_atom": 9.2, "centre_eV": -3.66, "lower_mark_eV": -4.0, "upper_mark_eV": -3.2}, "Pt 5d": {"electrons_per_atom": 8.9, "centre_eV": -4.03, "lower_mark_eV": -4.3, "upper_mark_eV": -3.5}}, "states_at_the_fermi_level_per_eV_per_atom": 0.7, "mean_states_per_eV_per_atom_in_ranges_from_the_fermi_level": {"−1.5 to 0 eV": 0.77, "−0.3 to 0 eV": 1.12, "0 to 0.3 eV": 0.55, "0 to 1.5 eV": 1.32}, "shares_at_the_fermi_level_percent": {"Sc 3d": 72, "Pd 4d": 3, "Pt 5d": 1, "the rest": 24}, "states_at_the_fermi_level_per_eV_per_atom_of_its_element": {"Sc 3d": 0.69, "Pd 4d": 0.11, "Pt 5d": 0.09}}, "structure": {"cell": {"a": 15.988, "b": 4.769, "c": 6.383, "beta": 108.53}, "sites": [["Sc", "4i", 0.0945, 0, 0.4492], ["Sc", "4i", 0.1673, 0, 0.9667], ["Sc", "4i", 0.302, 0, 0.6971], ["Sc", "4i", 0.4706, 0, 0.217], ["Pd", "4i", 0.3168, 0, 0.2992], ["Pt", "2a", 0, 0, 0]], "relaxed_in": "r²SCAN", "starting_structure": "a calculated one from the Alexandria database"}, "ground_state": {"method": "r²SCAN", "program": "our DFT code", "energy_above_hull_meV_per_atom": 27, "magnetic_order": "ferromagnetic", "kind_of_order_is_decided_in_this_method": false}, "notes_on_the_results": {"notes": ["Within 1.5 eV of the Fermi level the density of states, per eV and atom and averaged over about 0.1 eV, is highest (2.24) at +1.10 eV. Within 1.5 eV of the Fermi level it is lowest (0.33) at the lower end of that range.", "The remaining notes are on the crystal's structure and ground state.", "The magnetic order is undecided, since the lowest states are too close to rank with confidence. DFT often gives a metal weak moments that the real one lacks, so this one's may not be real."]}, "run_times": {"this_property": ["Our DFT code, r²SCAN single point with density of states (11 atoms, 384 k-points, 2,475-point k-mesh for the density of states, spin-polarised): 2.3 min on 16 vCPUs (AMD EPYC)."]}}